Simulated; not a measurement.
{"formula": "C18H10BrFNNiS10", "space_group": "P1", "property": "band gap", "method": {"name": "HSE06, without phonons or spin–orbit coupling", "program": "dft"}, "notes": ["Whether the gap is direct is judged in the zone of the magnetic cell, which is twice as large as the crystal's primitive cell and folds its bands.", "If this gap lies between the filled and the empty d levels of Ni, HSE06 may overstate it, since in pyrite it sets such levels over 1 eV farther apart than GW does (Zhang and Jiang, 2021, Front. Chem. 9, 747972).", "The remaining notes are on the crystal's structure and ground state.", "r²SCAN+rVV10 can choose the wrong magnetic order, or give one to a crystal that really has none."], "structure": {"cell": {"a": 6.177, "b": 9.466, "c": 11.38, "alpha": 67.42, "beta": 77.56, "gamma": 88.72}, "sites": [["N", "1a", 0.0084, 0.0028, -0.0052], ["H", "1a", 0.2346, 0.9771, 0.8394], ["H", "1a", 0.2278, 0.1138, 0.1907], ["H", "1a", 0.3053, 0.1228, 0.9651], ["H", "1a", 0.3612, 0.4818, 0.5254], ["H", "1a", 0.3959, 0.2204, 0.6857], ["H", "1a", 0.6025, 0.8665, 0.2638], ["H", "1a", 0.6501, 0.4127, 0.6562], ["H", "1a", 0.7078, 0.8808, 0.0354], ["H", "1a", 0.8666, 0.9864, 0.3441], ["H", "1a", 0.9528, 0.9291, 0.8526], ["Ni", "1a", 0.4992, 0.9958, 0.5487], ["C", "1a", 0.0047, 0.4613, 0.5813], ["C", "1a", 0.0467, 0.1707, 0.7629], ["C", "1a", 0.0654, 0.0121, 0.8582], ["C", "1a", 0.1064, 0.0622, 0.1609], ["C", "1a", 0.1532, 0.068, 0.0354], ["C", "1a", 0.2152, 0.4103, 0.5899], ["C", "1a", 0.2334, 0.2646, 0.6807], ["C", "1a", 0.3338, 0.2682, 0.349], ["C", "1a", 0.3717, 0.5536, 0.1861], ["C", "1a", 0.4562, 0.6714, 0.7561], ["C", "1a", 0.5351, 0.3256, 0.3508], ["C", "1a", 0.609, 0.4514, 0.9345], ["C", "1a", 0.6563, 0.7303, 0.7582], ["C", "1a", 0.76, 0.9236, 0.2014], ["C", "1a", 0.8153, 0.9311, 0.0749], ["C", "1a", 0.814, 0.3726, 0.6625], ["C", "1a", 0.8408, 0.2291, 0.7514], ["C", "1a", 0.9069, 0.99, 0.2453], ["S", "1a", 0.1823, 0.3971, 0.248], ["S", "1a", 0.244, 0.0806, 0.4426], ["S", "1a", 0.3025, 0.7801, 0.6487], ["S", "1a", 0.3281, 0.7215, 0.0776], ["S", "1a", 0.376, 0.4849, 0.8679], ["S", "1a", 0.6061, 0.5174, 0.2508], ["S", "1a", 0.6476, 0.2872, 0.0484], ["S", "1a", 0.6973, 0.2112, 0.4495], ["S", "1a", 0.7512, 0.9147, 0.6576], ["S", "1a", 0.801, 0.6075, 0.8672], ["Br", "1a", 0.9727, 0.6531, 0.4513], ["F", "1a", 0.6573, 0.1393, 0.8296]], "relaxed_in": "r²SCAN+rVV10", "starting_structure": "a measured one from the Crystallography Open Database"}, "values": {"band_gap_eV": 0.83, "gap_type": "indirect, but nearly direct", "least_direct_gap_eV": 0.85, "sizes_of_the_largest_moments_within_atomic_spheres_μB": {"Ni": 0.2}}, "ground_state": {"method": "r²SCAN+rVV10", "program": "dft", "energy_above_hull_meV_per_atom": 264, "band_gap_eV": 0.39, "magnetic_order": "antiferromagnetic"}, "run_times": {"this_property": ["HSE06 single point with band energies (84 atoms, 6 k-points, bands at 6 k-points, spin-polarised): 3.8 min on 32 vCPUs (Intel Xeon).", "PBEsol+U single point (84 atoms, 4 k-points, spin-polarised): 18 s on 16 vCPUs (Intel Xeon).", "HSE06 single point (84 atoms, 6 k-points, spin-polarised): 1.9 min on 32 vCPUs (Intel Xeon).", "Together these used 3.1 vCPU-hours."]}}